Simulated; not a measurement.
{"formula": "CaInAlS4", "space_group": "Cmcm", "property": "surface energy and band edges", "of": {"face": "(0 1 0)", "termination": "2 S, with InAl at 1.33 Å beneath it as cut"}, "method": {"name": "r²SCAN on a slab, with HSE06 for the band edges that are marked so", "program": "dft", "known_error": "In our tests on ten faces, ionisation energies were on average 0.4 eV off in HSE06 and 0.8 in r²SCAN, and up to 1.1 and 1.7 too low (MgO), and seven faces' affinities 0.3 and 0.4 eV off on average, and up to 0.9 and 1.2; the surface energy is untested."}, "notes": ["The band edges are the crystal's own, and leave out the face's states in the gap.", "The cut isn't flat, but goes round some atoms.", "The cut breaks 6.8 Ca–S (2.81 Å) bonds per nm², for the two new faces together.", "The slab is bare and stoichiometric. A learned potential (PET-OMat) chose its cut and starting positions, from which r²SCAN relaxed it, with its middle held. A reconstruction may have been missed.", "The remaining notes are on the crystal's structure and ground state.", "The gap in r²SCAN is typically 20 to 30% too narrow, by our tests."], "structure": {"cell": {"a": 7.555, "b": 11.586, "c": 7.733}, "sites": [["Ca", "4a", 0, 0, 0], ["In", "4c", 0, 0.3543, 0.25], ["Al", "4c", 0, 0.6413, 0.25], ["S", "8f", 0, 0.242, 0.5186], ["S", "8g", 0.2287, 0.5123, 0.25]], "relaxed_in": "r²SCAN", "starting_structure": "a calculated one from the Alexandria database", "slab": {"atoms": 42, "thickness_A": 17.4, "surface_cell": {"a": 7.56, "b": 7.73, "gamma": 90.0}}}, "values": {"surface_energy_J_per_m2": 0.39, "ionisation_energy_eV": 7.02, "electron_affinity_eV": 5.1, "ionisation_energy_hse06_eV": 7.49, "electron_affinity_hse06_eV": 4.94, "gap_at_face_eV": 1.79, "filled_surface_states_above_valence_top_eV": 0.13, "tensile_surface_stress_averaged_over_directions_N_per_m": 0.8, "outer_atoms_move_out_from_slab_middle_A": {"S": 0.03}}, "ground_state": {"method": "r²SCAN", "program": "dft", "energy_above_hull_meV_per_atom": 35, "magnetic_order": "none"}, "run_times": {"this_property": ["The learned potential PET-OMat, first guess at the structure, which DFT may not use (14 atoms): 12 s on 4 vCPUs (Intel Xeon).", "The learned potential PET-OMat, screening and relaxations of candidate slabs, 3 runs (at most 128 atoms): from 73 s (1 face) to 8.6 min (13 faces) on 16 vCPUs (AMD EPYC), summing to 12 min.", "r²SCAN relaxation in a fixed cell, 8 runs (cell with vacuum): from 15 s (42 atoms, 9 k-points, 6 steps) to 51 s (84 atoms, 6 k-points, 7 steps) on 16 vCPUs, summing to 3.5 min.", "r²SCAN single point, 8 runs: from 9 s (14 atoms, 36 k-points) to 46 s (28 atoms, 9 k-points, cell with vacuum) on 4 vCPUs, summing to 3.5 min.", "r²SCAN single point, 6 runs (cell with vacuum): from 8 s (56 atoms, 2 k-points) to 32 s (84 atoms, 6 k-points) on 16 vCPUs (AMD EPYC), summing to 1.7 min.", "r²SCAN single point with band energies, 4 runs (cell with vacuum): from 27 s (42 atoms, 9 k-points, bands at 16 k-points) to 99 s (84 atoms, 6 k-points, bands at 17 k-points) on 16 vCPUs, summing to 3.3 min.", "r²SCAN single point with band energies, 2 runs (14 atoms, bands at 1 k-point): 9 s (36 k-points) and 9 s (3×3×3 k-mesh) on 4 vCPUs (Intel Xeon).", "HSE06 single point, 4 runs: from 14 s (14 atoms, 36 k-points) to 56 s (56 atoms, 2 k-points, cell with vacuum) on 16 vCPUs, summing to 2.2 min.", "Together these used 6.3 vCPU-hours.", "These runs were for 4 cuts of its faces together."]}}